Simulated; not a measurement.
{"material": "amorphous SnO₂", "defect": "interstitial Li", "method": "These results are calculated by density functional theory, in the hybrid HSE06 unless a key names another functional. The film is modelled by 6 periodic cells, with no surface, which were chosen from 8 for a low energy and a wide gap. First the learned potential PET-MAD-S 1.6 quenched them from the melt at about 60 K/ps, with springs to keep hot anions from pairing. r²SCAN then aged each by keeping whichever of over 100 local disturbances lowered it, and r²SCAN+rVV10 relaxed it to zero stress. Plain r²SCAN then relaxed its atoms once more. Each site is a random hollow of a cell. The film only relaxes about the defect, and isn't melted or annealed with it, so an impurity that was there during growth may be bonded otherwise. The search can move the defect by a bond or more, and to another place at each charge. Our plane-wave PAW DFT code relaxed each charge at fixed volume and spin, first in r²SCAN (500 eV) from distorted starts and from the neighbouring charges' structures, and then in HSE06 (450 eV) from the best of those, at the k-point (¼, ¼, ¼), with Γ too for the band edges. Spin–orbit coupling and zero-point motion are left out. Charged cells have Kumagai and Oba's correction, and vertical levels that of Gake et al., both in our own code, with the film's dielectric constants from perturbation theory in r²SCAN, at Γ in one to three of its cells.", "known_error": "In our tests, mostly on vacancies, H and main-group guests in oxides and nitrides, a site's thermodynamic level in HSE06 moved by 0.05 eV in VASP at the same structures (root mean square), by 0.2 in a cell four times as large, and by 0.2 with 60% more starts, which moved a mean of six sites by 0.1. Most hardly moved, and a few by 1 eV or more. Those starts moved HSE06's vertical levels by 0.4 eV, and formation energies in both HSE06 and r²SCAN by 0.2, apart from two sites in Si₃N₄. Where we compared them, HSE06's gaps of such cells lay from about 1.5 eV under measured ones (SiO₂ and AlN) to about 1 over (Nb₂O₅), so whether a level near an edge is in a real film's gap isn't settled.", "check_against_measurements": "In HSE06, eleven vertical levels in amorphous oxides were 0.9 eV from measured absorption, photoemission and detrapping energies (root mean square), which misses our bar of 0.6, though an absorption also has the attraction that these leave out. The error in a change was 1.2 eV, against 2.1 for predicting none. HSE06's thermodynamic levels in two silicate glasses failed against redox potentials in melts: under 80% of pairs were in order, and changes were worse than predicting none. A melt compensates each charge and these cells don't, and the errors follow the defect's charge, by about 1 eV for each unit.", "definitions": "A level is the Fermi level at which two relaxed charges are equal in energy, whatever barrier lies between them. A vertical level keeps the atoms of its first charge, and has no attraction between electron and hole. Each method's edges are its own highest filled and lowest empty levels of the same cell with nothing added. They can be tail states, and they and the film's own traps can lie on the miscoordinated atoms that a fast quench leaves. U is the level at which a charge gains an electron less that at which it loses one. It is given only at sites where every carrier is on or beside the defect, and the spin on the Li changes in both steps with no bond between anions made or broken, so its mean needn't be the difference of the mean levels. A carrier counts as spread if under about half of it lies in a sphere of 15 atoms' volume. So small a cell can't hold a shallow, hydrogen-like state. A state with no unpaired electron is spin-restricted. Each method has its own state of each charge, which is the lowest that it found, except that one with a spread carrier has to be 0.7 eV lower to count, and one with a carrier trapped elsewhere 0.5 eV. Charges that weren't tried can be lower, as the film itself can trap further carriers. A bond is any contact within 0.45 Å of the covalent radii's sum that no third atom bridges at over 80°. Formation energies have the Fermi level at the method's own valence edge, and exchange atoms with bcc Li. They leave out what the glass itself gained, where undoing the defect shows a gain. If the Li held all the change, its formal valence would be the charge. An atom's spin or share is that in its Voronoi cell.", "charges_tried": ["+1", "0"], "site": "5 of 6", "place_angstrom": [1.45, 9.27, 7.41], "the_host_cells_atoms_by_number_of_bonds_in_r2scan": {"O": {"2": 4, "3": 64, "4": 2}, "Sn": {"5": 5, "6": 27, "7": 3}}, "structure_before_relaxing_made_from_the_r2scan_host": {"lattice_angstrom": [[10.999, 0.039, -0.393], [0.041, 11.011, -0.173], [-0.396, -0.174, 11.246]], "positions_angstrom": {"O1": [5.16, 1.58, 5.37], "O2": [10.56, 9.31, 7.0], "O3": [10.29, 1.19, 9.83], "O4": [6.79, 6.01, 6.12], "O5": [5.64, 6.59, 3.9], "O6": [10.06, 11.08, 2.39], "O7": [3.19, 2.37, 7.11], "O8": [4.18, -0.29, 0.01], "O9": [5.4, 4.5, 10.66], "O10": [1.7, 9.64, 9.45], "O11": [12.05, 3.11, 1.48], "O12": [3.47, 4.23, 0.75], "O13": [0.71, -0.47, 5.61], "O14": [5.01, 7.01, 1.04], "O15": [10.18, 3.04, 3.73], "O16": [3.31, -0.36, 6.26], "O17": [2.47, 1.65, 10.65], "O18": [0.28, 3.88, 10.77], "O19": [10.92, 8.22, 2.92], "O20": [6.05, 0.03, 3.62], "O21": [4.63, 1.61, 9.23], "O22": [2.58, 7.55, 3.49], "O23": [3.5, 5.84, 5.89], "O24": [7.61, 5.75, 9.21], "O25": [5.0, 4.12, 6.96], "O26": [7.13, 2.93, 7.79], "O27": [7.72, 1.89, 2.9], "O28": [1.8, 4.01, 5.3], "O29": [8.83, 4.14, 5.63], "O30": [1.65, 6.18, 11.36], "O31": [4.66, 9.42, 1.79], "O32": [8.1, 6.83, 0.45], "O33": [9.49, 3.71, 8.27], "O34": [7.95, 8.96, 8.23], "O35": [3.22, 4.44, 9.3], "O36": [4.24, 3.69, 3.84], "O37": [2.08, 5.08, 2.97], "O38": [7.77, 4.01, 1.56], "O39": [9.13, 8.02, 5.48], "O40": [1.6, 7.79, 5.93], "O41": [6.19, 11.22, 7.11], "O42": [0.93, 4.31, 7.7], "O43": [1.56, 1.57, 4.4], "O44": [6.83, 9.16, 5.61], "O45": [9.15, 0.39, 7.73], "O46": [7.7, 10.98, 0.9], "O47": [7.83, 8.57, 2.98], "O48": [0.97, 6.83, 8.59], "O49": [8.4, 6.04, 3.49], "O50": [4.33, 9.01, 4.5], "O51": [-0.01, 5.86, 5.43], "O52": [10.19, 6.53, 10.22], "O53": [1.21, 0.37, 1.1], "O54": [1.89, 8.91, 0.87], "O55": [4.59, 9.71, 8.84], "O56": [9.59, 6.15, 7.47], "O57": [-0.06, 1.91, 6.45], "O58": [7.27, 0.79, 9.9], "O59": [8.19, 2.99, 10.65], "O60": [1.47, 0.69, 8.34], "O61": [5.68, 2.21, 1.03], "O62": [6.97, 8.93, -0.85], "O63": [1.99, 10.18, 3.09], "O64": [9.65, 8.79, 0.7], "O65": [3.67, 1.5, 2.64], "O66": [10.3, 5.55, 1.67], "O67": [3.43, 7.5, 10.03], "O68": [6.59, 3.73, 4.27], "O69": [8.82, 11.02, 4.71], "O70": [10.29, 9.07, 9.7], "Sn71": [8.4, 3.98, 3.48], "Sn72": [6.51, 10.19, 8.89], "Sn73": [2.29, 9.3, 4.84], "Sn74": [1.85, 6.11, 4.68], "Sn75": [5.34, 10.54, 5.31], "Sn76": [7.97, 4.87, 7.37], "Sn77": [5.09, 8.84, -0.18], "Sn78": [0.31, 9.62, 1.94], "Sn79": [-0.17, 5.15, 9.22], "Sn80": [7.42, 7.38, 4.67], "Sn81": [8.59, 1.99, 8.88], "Sn82": [2.4, 3.07, 3.42], "Sn83": [10.82, 3.91, 5.6], "Sn84": [-0.12, -0.47, 9.06], "Sn85": [3.07, -0.22, 1.71], "Sn86": [10.83, 7.4, 6.47], "Sn87": [3.59, 5.68, 10.91], "Sn88": [5.25, 4.98, 5.13], "Sn89": [5.58, 2.09, 3.35], "Sn90": [7.99, 10.62, 2.82], "Sn91": [7.33, 4.84, 11.03], "Sn92": [1.1, 7.9, 10.33], "Sn93": [2.93, 4.38, 7.31], "Sn94": [3.11, 0.05, 9.41], "Sn95": [8.58, 7.84, 10.12], "Sn96": [8.66, 9.8, 6.38], "Sn97": [4.52, 3.03, -0.44], "Sn98": [9.34, 7.26, 2.1], "Sn99": [-0.47, 0.97, 4.65], "Sn100": [4.43, 7.76, 2.85], "Sn101": [1.85, 1.08, 6.4], "Sn102": [1.06, 2.13, 0.14], "Sn103": [5.31, 2.14, 7.32], "Sn104": [7.63, 1.91, 0.76], "Sn105": [12.01, 5.13, 0.87], "Li106": [1.45, 9.27, 7.41]}}, "gap_in_hse06_ev": 2.3, "gap_in_r2scan_ev": 1.23, "levels": [{"charges": "+1/0", "above_valence_edge_in_hse06_ev": null, "below_conduction_edge_in_hse06_ev": null, "notes_on_hse06": ["Here there is no value, as a carrier is spread over the cell at charge 0."]}], "states_in_hse06": [{"charge": "+1", "unpaired_electrons": 0, "lowest_of_the_charges_tried_at_fermi_levels": "throughout the gap", "formation_energy_in_r2scan_ev": -4.79, "correction_included_in_hse06_ev": 0.2, "bonds_of_the_added_Li": "O at 1.88, O at 2.04, O at 2.11 Å", "unpaired_electrons_tried_in_either_method": [0], "starts": {"HSE06": 1, "r²SCAN": 6}, "largest_force_ev_per_angstrom": 0.022, "relaxed_positions_of_atoms_that_moved_over_0.15_angstrom": {"O10": [1.73, 9.51, 9.34], "O52": [10.16, 6.65, 10.11], "O55": [4.49, 9.77, 8.63], "O66": [10.49, 5.69, 1.57], "O67": [3.81, 7.45, 9.89], "O70": [10.21, 9.22, 9.71], "Sn77": [5.13, 8.78, -0.03], "Sn92": [0.83, 7.94, 10.37], "Sn105": [12.2, 5.15, 0.86], "Li106": [3.12, 8.28, 8.34]}}, {"charge": "0", "unpaired_electrons": 1, "carriers": "some spread over the cell", "bonds_of_the_added_Li": "O at 1.88, O at 2.03, O at 2.11 Å", "atoms_with_most_spin": [{"atom": "Sn95", "spin": 0.06, "from_the_added_atom_angstrom": 5.7, "bonds": "O at 2.09, O at 2.09, O at 2.15, O at 2.19, O at 2.20, O at 2.27 Å"}], "unpaired_electrons_tried_in_either_method": [1], "starts": {"HSE06": 2, "r²SCAN": 13}, "largest_force_ev_per_angstrom": 0.014, "relaxed_positions_of_atoms_that_moved_over_0.15_angstrom": {"O10": [1.74, 9.51, 9.34], "O55": [4.49, 9.78, 8.61], "O66": [10.51, 5.69, 1.6], "O67": [3.81, 7.45, 9.9], "O70": [10.21, 9.21, 9.7], "Sn77": [5.15, 8.79, -0.02], "Sn92": [0.84, 7.94, 10.37], "Sn105": [12.21, 5.16, 0.86], "Li106": [3.13, 8.28, 8.35]}}]}